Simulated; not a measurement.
{"formula": "FrNaS", "space_group": "P4/nmm", "property": "spin–orbit splittings at the band edges", "method": {"name": "r²SCAN with spin–orbit coupling", "program": "dft", "known_error": "In our tests on 11 semiconductors with no atom heavier than tellurium, r²SCAN's split-off energies were typically 5% under the measured ones (in Carrier and Wei, arXiv:cond-mat/0403409), while its gaps are usually too narrow, and its spin splittings have had only one test against measurement (Sakano et al., arXiv:1205.3005)."}, "notes": ["The bands, and so the gap, were made self-consistent with spin–orbit coupling, with no atom moved.", "The crystal has an inversion, which with time reversal keeps every level twofold, so no band's spins are split.", "The remaining notes are on the crystal's structure and ground state.", "Rough estimates, from structures that learned potentials relaxed, put some other structures of this formula higher, and DFT didn't calculate them.", "Nearly all the compounds of Fr from which the hull is built are copies of like elements' compounds, so a missing competing phase is likelier than usual.", "The gap in r²SCAN+rVV10 is typically 20 to 30% too narrow, by our tests."], "structure": {"origin_choice": 2, "cell": {"a": 4.8, "c": 7.976}, "sites": [["Fr", "2c", 0.25, 0.25, 0.351], ["Na", "2a", 0.75, 0.25, 0], ["S", "2c", 0.25, 0.25, 0.8138]], "relaxed_in": "r²SCAN+rVV10", "starting_structure": "a guess, made by putting other elements into another crystal's structure, with its cell estimated from like compounds, by learned potentials and a fit to DFT's volumes"}, "values": {"r²SCAN_gap_without_the_coupling_eV": 2.69, "r²SCAN_gap_with_the_coupling_eV": 2.63, "valence_top_at": "Z", "conduction_bottom_at": "Γ", "valence_spin_splitting_meV": 0, "valence_spin_splitting_coefficient_α_eV_Å": 0, "conduction_spin_splitting_meV": 0, "conduction_spin_splitting_coefficient_α_eV_Å": 0}, "ground_state": {"method": "r²SCAN+rVV10", "program": "dft", "energy_above_hull_meV_per_atom": 0, "magnetic_order": "none"}, "notes_on_the_results": {"notes": ["Without the coupling, neither edge is a threefold level that lies clear of the other bands, so no split-off energy is given."]}, "run_times": {"this_property": ["r²SCAN single point, 2 runs (6 atoms): 5 s (75 k-points) and 8 s (192 k-points) on 4 vCPUs (Intel Xeon).", "r²SCAN single point with band energies, 2 runs (6 atoms, 75 k-points): 6 s (bands at 13 k-points) and 14 s (bands at 59 k-points) on 4 vCPUs (Intel Xeon).", "r²SCAN+SOC single point with band energies (6 atoms, 75 k-points, with a search for the band edges over many further k-points): 47 s on 16 vCPUs (Intel Xeon).", "Together these used 15 vCPU-minutes."]}}